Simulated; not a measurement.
{"series": "Responses to fields and strains: AlN with n In on cation sites, in a cell of 48 formula units, with the dopants in quasi-random arrangement 3, stress-free", "what_changes": "the number n", "about": "These values are gathered from the members' own records, and the series may have further members that aren't given here. A pair of members is compared in the methods that have both. The methods disagree on it if two put it in opposite orders, each by more than any stated margin, and it's otherwise too close to tell if one is within that margin. Signs are counted likewise. A percentage is null where the mean size is within the margin. Agreement between methods doesn't show that they're right.", "quantities": [{"quantity": "the wurtzite phase's static permittivity along c", "methods_and_checks": ["DFT, for one domain at 0 K, from structures that the learned potential PET-MAD proposed. Each functional has its own relaxations. Against measurements, the static permittivity of stress-free cells in r²SCAN+rVV10 had errors of −35 to +15% (9 values) in AlN and its alloys."], "members": [{"member": "n = 0 (Al48N48)", "r²SCAN+rVV10": 9.15, "r²SCAN": 9.17, "PBEsol": 9.79, "LDA": 9.53, "HSE06": 9.15}, {"member": "n = 4 (Al44In4N48)", "r²SCAN+rVV10": 9.45, "r²SCAN": 9.48, "PBEsol": 10.11, "LDA": 9.82, "HSE06": 9.41}, {"member": "n = 8 (Al40In8N48)", "r²SCAN+rVV10": 9.76, "r²SCAN": 9.8, "PBEsol": 10.43, "LDA": 10.11, "HSE06": 9.67}, {"member": "n = 12 (Al36In12N48)", "r²SCAN+rVV10": 10.07, "r²SCAN": 10.12, "PBEsol": 10.75, "LDA": 10.4, "HSE06": 9.93}], "agreement": {"margin": 0.05, "all methods": {"on_each_member's_sign": {"agree": 4, "disagree": 0}, "on_each_pair's_order": {"agree": 6, "disagree": 0}}, "r²SCAN against r²SCAN+rVV10": {"on_each_member's_sign": {"agree": 4, "disagree": 0}, "on_each_pair's_order": {"agree": 6, "disagree": 0}, "mean_difference": 0.035, "mean_absolute_difference_as_percent_of_the_mean_size": 0.4, "mean_absolute_difference_in_changes_between_members_as_percent_of_their_mean_size": 3.3}, "PBEsol against r²SCAN+rVV10": {"on_each_member's_sign": {"agree": 4, "disagree": 0}, "on_each_pair's_order": {"agree": 6, "disagree": 0}, "mean_difference": 0.662, "mean_absolute_difference_as_percent_of_the_mean_size": 6.9, "mean_absolute_difference_in_changes_between_members_as_percent_of_their_mean_size": 4.2}, "LDA against r²SCAN+rVV10": {"on_each_member's_sign": {"agree": 4, "disagree": 0}, "on_each_pair's_order": {"agree": 6, "disagree": 0}, "mean_difference": 0.357, "mean_absolute_difference_as_percent_of_the_mean_size": 3.7, "mean_absolute_difference_in_changes_between_members_as_percent_of_their_mean_size": 5.5}, "HSE06 against r²SCAN+rVV10": {"on_each_member's_sign": {"agree": 4, "disagree": 0}, "on_each_pair's_order": {"agree": 6, "disagree": 0}, "mean_difference": -0.0675, "mean_absolute_difference_as_percent_of_the_mean_size": 0.7, "mean_absolute_difference_in_changes_between_members_as_percent_of_their_mean_size": 15.3}}}, {"quantity": "the wurtzite phase's e33, in C/m²", "methods_and_checks": ["DFT, for one domain at 0 K, from structures that the learned potential PET-MAD proposed. Each functional has its own relaxations. Against measurements, the constants e of stress-free cells in r²SCAN+rVV10 had errors of −13 to +24% (14 values) in AlN and its alloys."], "members": [{"member": "n = 0 (Al48N48)", "r²SCAN+rVV10": 1.51, "r²SCAN": 1.46, "PBEsol": 1.59, "LDA": 1.64, "HSE06": 1.53}, {"member": "n = 4 (Al44In4N48)", "r²SCAN+rVV10": 1.44, "r²SCAN": 1.39, "PBEsol": 1.49, "LDA": 1.55, "HSE06": 1.45}, {"member": "n = 8 (Al40In8N48)", "r²SCAN+rVV10": 1.39, "r²SCAN": 1.34, "PBEsol": 1.42, "LDA": 1.48, "HSE06": 1.39}, {"member": "n = 12 (Al36In12N48)", "r²SCAN+rVV10": 1.34, "r²SCAN": 1.29, "PBEsol": 1.35, "LDA": 1.4, "HSE06": 1.33}], "agreement": {"margin": 0.015, "all methods": {"on_each_member's_sign": {"agree": 4, "disagree": 0}, "on_each_pair's_order": {"agree": 6, "disagree": 0}}, "r²SCAN against r²SCAN+rVV10": {"on_each_member's_sign": {"agree": 4, "disagree": 0}, "on_each_pair's_order": {"agree": 6, "disagree": 0}, "mean_difference": -0.05, "mean_absolute_difference_as_percent_of_the_mean_size": 3.5, "mean_absolute_difference_in_changes_between_members_as_percent_of_their_mean_size": 0.0}, "PBEsol against r²SCAN+rVV10": {"on_each_member's_sign": {"agree": 4, "disagree": 0}, "on_each_pair's_order": {"agree": 6, "disagree": 0}, "mean_difference": 0.0425, "mean_absolute_difference_as_percent_of_the_mean_size": 3.0, "mean_absolute_difference_in_changes_between_members_as_percent_of_their_mean_size": 41.1}, "LDA against r²SCAN+rVV10": {"on_each_member's_sign": {"agree": 4, "disagree": 0}, "on_each_pair's_order": {"agree": 6, "disagree": 0}, "mean_difference": 0.0975, "mean_absolute_difference_as_percent_of_the_mean_size": 6.9, "mean_absolute_difference_in_changes_between_members_as_percent_of_their_mean_size": 41.1}, "HSE06 against r²SCAN+rVV10": {"on_each_member's_sign": {"agree": 4, "disagree": 0}, "on_each_pair's_order": {"agree": 6, "disagree": 0}, "mean_difference": 0.005, "mean_absolute_difference_as_percent_of_the_mean_size": 0.7, "mean_absolute_difference_in_changes_between_members_as_percent_of_their_mean_size": 17.9}}}, {"quantity": "the wurtzite phase's d33 with its plane clamped, in pm/V", "methods_and_checks": ["DFT, for one domain at 0 K, from structures that the learned potential PET-MAD proposed. Each functional has its own relaxations. Against measurements, the constants d of stress-free cells in r²SCAN+rVV10 had errors of −22 to +28% (9 values) in AlN and its alloys."], "members": [{"member": "n = 0 (Al48N48)", "r²SCAN+rVV10": 3.92, "r²SCAN": 3.81, "PBEsol": 4.48, "LDA": 4.43, "HSE06": 4.02}, {"member": "n = 4 (Al44In4N48)", "r²SCAN+rVV10": 3.86, "r²SCAN": 3.75, "PBEsol": 4.32, "LDA": 4.28, "HSE06": 3.91}, {"member": "n = 8 (Al40In8N48)", "r²SCAN+rVV10": 3.89, "r²SCAN": 3.77, "PBEsol": 4.25, "LDA": 4.2, "HSE06": 3.89}, {"member": "n = 12 (Al36In12N48)", "r²SCAN+rVV10": 3.91, "r²SCAN": 3.78, "PBEsol": 4.19, "LDA": 4.13, "HSE06": 3.86}], "agreement": {"margin": 0.05, "all methods": {"on_each_member's_sign": {"agree": 4, "disagree": 0}, "on_each_pair's_order": {"agree": 1, "disagree": 0, "too_close_to_tell": 5}}, "r²SCAN against r²SCAN+rVV10": {"on_each_member's_sign": {"agree": 4, "disagree": 0}, "on_each_pair's_order": {"agree": 1, "disagree": 0, "too_close_to_tell": 5}, "mean_difference": -0.118, "mean_absolute_difference_as_percent_of_the_mean_size": 3.0, "mean_absolute_difference_in_changes_between_members_as_percent_of_their_mean_size": null}, "PBEsol against r²SCAN+rVV10": {"on_each_member's_sign": {"agree": 4, "disagree": 0}, "on_each_pair's_order": {"agree": 1, "disagree": 0, "too_close_to_tell": 5}, "mean_difference": 0.415, "mean_absolute_difference_as_percent_of_the_mean_size": 10.7, "mean_absolute_difference_in_changes_between_members_as_percent_of_their_mean_size": null}, "LDA against r²SCAN+rVV10": {"on_each_member's_sign": {"agree": 4, "disagree": 0}, "on_each_pair's_order": {"agree": 1, "disagree": 0, "too_close_to_tell": 5}, "mean_difference": 0.365, "mean_absolute_difference_as_percent_of_the_mean_size": 9.4, "mean_absolute_difference_in_changes_between_members_as_percent_of_their_mean_size": null}, "HSE06 against r²SCAN+rVV10": {"on_each_member's_sign": {"agree": 4, "disagree": 0}, "on_each_pair's_order": {"agree": 1, "disagree": 0, "too_close_to_tell": 5}, "mean_difference": 0.025, "mean_absolute_difference_as_percent_of_the_mean_size": 1.3, "mean_absolute_difference_in_changes_between_members_as_percent_of_their_mean_size": null}}}, {"quantity": "the wurtzite phase's thickness coupling kt², in %", "methods_and_checks": ["DFT, for one domain at 0 K, from structures that the learned potential PET-MAD proposed. Each functional has its own relaxations. Against measurements, the coupling of stress-free cells in r²SCAN+rVV10 had errors of −4 to +94% (7 values) in AlN and its alloys."], "members": [{"member": "n = 0 (Al48N48)", "r²SCAN+rVV10": 6.8, "r²SCAN": 6.4, "PBEsol": 7.6, "LDA": 7.9, "HSE06": 7.1}, {"member": "n = 4 (Al44In4N48)", "r²SCAN+rVV10": 6.2, "r²SCAN": 5.8, "PBEsol": 6.7, "LDA": 7.1, "HSE06": 6.4}, {"member": "n = 8 (Al40In8N48)", "r²SCAN+rVV10": 5.9, "r²SCAN": 5.5, "PBEsol": 6.2, "LDA": 6.5, "HSE06": 5.9}, {"member": "n = 12 (Al36In12N48)", "r²SCAN+rVV10": 5.6, "r²SCAN": 5.2, "PBEsol": 5.6, "LDA": 5.9, "HSE06": 5.5}], "agreement": {"margin": 0.15, "all methods": {"on_each_member's_sign": {"agree": 4, "disagree": 0}, "on_each_pair's_order": {"agree": 6, "disagree": 0}}, "r²SCAN against r²SCAN+rVV10": {"on_each_member's_sign": {"agree": 4, "disagree": 0}, "on_each_pair's_order": {"agree": 6, "disagree": 0}, "mean_difference": -0.4, "mean_absolute_difference_as_percent_of_the_mean_size": 6.5, "mean_absolute_difference_in_changes_between_members_as_percent_of_their_mean_size": 0.0}, "PBEsol against r²SCAN+rVV10": {"on_each_member's_sign": {"agree": 4, "disagree": 0}, "on_each_pair's_order": {"agree": 6, "disagree": 0}, "mean_difference": 0.4, "mean_absolute_difference_as_percent_of_the_mean_size": 6.5, "mean_absolute_difference_in_changes_between_members_as_percent_of_their_mean_size": 66.7}, "LDA against r²SCAN+rVV10": {"on_each_member's_sign": {"agree": 4, "disagree": 0}, "on_each_pair's_order": {"agree": 6, "disagree": 0}, "mean_difference": 0.725, "mean_absolute_difference_as_percent_of_the_mean_size": 11.8, "mean_absolute_difference_in_changes_between_members_as_percent_of_their_mean_size": 69.2}, "HSE06 against r²SCAN+rVV10": {"on_each_member's_sign": {"agree": 4, "disagree": 0}, "on_each_pair's_order": {"agree": 6, "disagree": 0}, "mean_difference": 0.1, "mean_absolute_difference_as_percent_of_the_mean_size": 2.4, "mean_absolute_difference_in_changes_between_members_as_percent_of_their_mean_size": 35.9}}}, {"quantity": "the wurtzite phase's C33, in GPa", "methods_and_checks": ["DFT, for one domain at 0 K, from structures that the learned potential PET-MAD proposed. Each functional has its own relaxations. Against measurements, the stiffness of stress-free cells in r²SCAN+rVV10 had errors of −16 to +14% (19 values) in AlN and its alloys."], "members": [{"member": "n = 0 (Al48N48)", "r²SCAN+rVV10": 384.0, "r²SCAN": 384.0, "PBEsol": 354.0, "LDA": 371.0, "HSE06": 381.0}, {"member": "n = 4 (Al44In4N48)", "r²SCAN+rVV10": 372.0, "r²SCAN": 371.0, "PBEsol": 345.0, "LDA": 362.0, "HSE06": 370.0}, {"member": "n = 8 (Al40In8N48)", "r²SCAN+rVV10": 358.0, "r²SCAN": 357.0, "PBEsol": 335.0, "LDA": 352.0, "HSE06": 358.0}, {"member": "n = 12 (Al36In12N48)", "r²SCAN+rVV10": 342.0, "r²SCAN": 341.0, "PBEsol": 322.0, "LDA": 340.0, "HSE06": 343.0}], "agreement": {"margin": 1.5, "all methods": {"on_each_member's_sign": {"agree": 4, "disagree": 0}, "on_each_pair's_order": {"agree": 6, "disagree": 0}}, "r²SCAN against r²SCAN+rVV10": {"on_each_member's_sign": {"agree": 4, "disagree": 0}, "on_each_pair's_order": {"agree": 6, "disagree": 0}, "mean_difference": -0.75, "mean_absolute_difference_as_percent_of_the_mean_size": 0.2, "mean_absolute_difference_in_changes_between_members_as_percent_of_their_mean_size": 2.1}, "PBEsol against r²SCAN+rVV10": {"on_each_member's_sign": {"agree": 4, "disagree": 0}, "on_each_pair's_order": {"agree": 6, "disagree": 0}, "mean_difference": -25.0, "mean_absolute_difference_as_percent_of_the_mean_size": 6.9, "mean_absolute_difference_in_changes_between_members_as_percent_of_their_mean_size": 24.3}, "LDA against r²SCAN+rVV10": {"on_each_member's_sign": {"agree": 4, "disagree": 0}, "on_each_pair's_order": {"agree": 6, "disagree": 0}, "mean_difference": -7.75, "mean_absolute_difference_as_percent_of_the_mean_size": 2.1, "mean_absolute_difference_in_changes_between_members_as_percent_of_their_mean_size": 26.4}, "HSE06 against r²SCAN+rVV10": {"on_each_member's_sign": {"agree": 4, "disagree": 0}, "on_each_pair's_order": {"agree": 6, "disagree": 0}, "mean_difference": -1.0, "mean_absolute_difference_as_percent_of_the_mean_size": 0.4, "mean_absolute_difference_in_changes_between_members_as_percent_of_their_mean_size": 10.0}}}]}